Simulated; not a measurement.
{"formula": "K2HgCl2F2", "space_group": "Pbam", "property": "refractive index and optical absorption", "method": {"name": "r²SCAN by independent particles, moved to HSE06's gap, without excitons, local fields, phonons or spin–orbit coupling", "program": "dft", "known_error": "In our tests on 54 crystals with direct gaps over 1.2 eV, it missed the refractive index measured below the gap by 3% on average, while Abbe numbers were about a quarter too high, and absorption near the edge was often only half the measured."}, "notes": ["If p, d or f levels of Hg form a band edge, spin–orbit coupling mixes them, which can brighten a weak or forbidden transition, though not one that parity forbids, and can shrink the spread between polarisations.", "The onsets share the error of HSE06's gap. In our tests on 150 semiconductors to which it gave 1 to 4 eV, HSE06 missed the measured gap by 0.3 eV on average, and was up to about 1 eV too narrow in ionic ones.", "The remaining notes are on the crystal's structure and ground state.", "The gap of a halide in r²SCAN is typically 25 to 35% too narrow, by our tests."], "caution": "The crystal's structure or ground state is in some doubt; see the notes after the results.", "structure": {"cell": {"a": 7.023, "b": 11.944, "c": 3.78}, "sites": [["K", "4g", 0.1202, 0.2915, 0], ["Hg", "2b", 0, 0, 0.5], ["Cl", "4g", 0.2448, 0.5445, 0], ["F", "4h", 0.0995, 0.8118, 0.5]], "relaxed_in": "r²SCAN", "starting_structure": "a calculated one, made by putting other elements into a structure from the Materials Project or the Crystallography Open Database and relaxing it with the learned potential PET-OMat"}, "values": {"refractive_index_at_long_wavelengths": 1.67, "electronic_permittivity": 2.8, "refractive_index_at_589_nm": 1.7, "refractive_index_at_589_nm_by_polarisation": {"along a": 1.73, "along b": 1.64, "along c": 1.74}, "birefringence_at_long_wavelengths": 0.081, "birefringence_at_589_nm": 0.092, "abbe_number": 33, "onset_of_direct_absorption_at_1_per_μm_eV": 4.77, "onset_above_band_gap_eV": 0.86, "onset_of_direct_absorption_at_10_per_μm_eV": 5.26, "direct_absorption_at_589_nm_per_μm": 0, "efficiency_of_an_ideal_solar_cell_0.5_μm_thick_by_direct_absorption_percent": 0.0}, "ground_state": {"method": "r²SCAN", "program": "dft", "energy_above_hull_meV_per_atom": 6, "magnetic_order": "none"}, "notes_on_the_results": {"notes": ["Every transition is moved up by 0.85 eV, which makes the least direct gap 3.91 eV, as in HSE06. That is also its band gap.", "The transition across r²SCAN's least direct gap, at Γ, is forbidden or nearly so: its Kane energy 2|p|²/m is under 0.01 eV. The first transition at that point whose mean Kane energy is 1 eV or more lies 1.18 eV higher.", "Direct absorption that is under 1 per μm, but can still matter in a thick piece, begins at the least direct gap of 3.91 eV.", "Some polarisation reaches 1 per μm at 4.67 eV, and at 4.88 eV all of them do, a spread of 0.21 eV. By axis, it is first reached at 4.67 eV along a, 4.88 eV along b and 4.84 eV along c.", "Up to 11 eV, the mean ε₂, smoothed by 0.1 eV, has peaks of 2.4 at 6.3 eV, 2.9 at 7.2 eV, 2.2 at 8.8 eV and 2.9 at 9.5 eV.", "The remaining notes are on the crystal's structure and ground state.", "The crystal lies 6 meV per atom above another structure of this formula, one from Alexandria in space group I4/mmm."]}, "run_times": {"this_property": ["HSE06 single point with band energies (14 atoms, 20 k-points, bands at 6 k-points): 11 s on 16 vCPUs (AMD EPYC).", "r²SCAN single point with independent-particle optics (14 atoms, 60 k-points, 30-point k-mesh for the optics, 126 bands, k·p interpolation between the k-points): 36 s on 4 vCPUs (AMD EPYC).", "r²SCAN single point with independent-particle optics (14 atoms, 60 k-points, 1 k-point for the optics, 28 empty bands): 11 s on 4 vCPUs (AMD EPYC).", "Together these used 6.1 vCPU-minutes."]}}